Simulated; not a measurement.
{"formula": "YPa2O6", "space_group": "Immm", "property": "relaxed structure and formation energy", "method": {"name": "r²SCAN", "program": "dft", "known_error": "On compounds of Pa to Cm in our tests, with or without rVV10, it missed over 50 measured formation enthalpies by 0.07 to 0.08 eV per atom and 147 volumes by 2.2% on average. Its competing phases and elements may have used any of our builds. Put on one zero, their energies agreed within 0.13 meV per atom in nine of ten, but about one magnetic run in fifty ended in another state."}, "notes": ["A learned potential took the relaxation's first steps, and DFT finished it. No distortion of lower symmetry was looked for, except any that an order of spins or orbitals brings, so the crystal may be unstable against one.", "The values with spin–orbit coupling rest on a further run, with no atom moved and the spins started along c. All the others leave it out. With Pa to Cm we haven't tested the coupling's effect on the formation energy against measurement, and it can differ much between functionals and between programs.", "The hull is built from a list of measured and predicted phases of these elements, in the same method. Most of those were relaxed by a learned potential and then loosely by DFT, which in a few left the potential's cell as it was.", "In our tests the cohesive energies of 22 transition metals missed by 0.4 eV per atom on average, and a compound carries its elements' errors in proportion.", "In our tests the cohesive energies of Th to Cm missed by up to 1 eV per atom.", "The states at the Fermi level are averaged over about 0.1 eV.", "A label such as O1 counts that element's sites, in the structure's order.", "The formation energy is relative to hcp Y (ferromagnetic in r²SCAN, unlike the real metal; the moments lower that metal by about 40 meV per Y atom), tetragonal Pa and O₂ molecules.", "Our list of phases has no other structure of this formula, so none was compared.", "Few compounds of Pa have been made, so a missing competing phase is likelier than usual.", "A partly filled 5f shell has several states in r²SCAN, and a calculation can end in one that is up to 0.1 eV per atom above the lowest, with another gap and another ranking of the magnetic orders.", "The moments on protactinium are the spins alone, without the orbital moment, which opposes the spin and is usually as large or larger. The real moments on protactinium, and their order, may be quite different, or they may vanish.", "Protactinium has no stable isotope, so this crystal is radioactive.", "r²SCAN can give a metal moments that are too large, or that the real one lacks, and can choose the wrong order."], "caution": "Some of these results are doubtful; see the notes after them.", "structure": {"cell": {"a": 3.847, "b": 5.406, "c": 11.389}, "sites": [["Y", "2a", 0, 0, 0], ["Pa", "4i", 0, 0, 0.3354], ["O", "4h", 0, 0.244, 0.5], ["O", "8l", 0, 0.2527, 0.1696]], "relaxed_in": "r²SCAN", "before_relaxation": {"source": "a guess, made by putting other elements into another crystal's structure, and relaxing or resizing it with learned potentials", "space_group": "Immm", "cell": {"a": 3.833, "b": 5.401, "c": 11.405}, "sites": [["Y", "2a", 0, 0, 0], ["Pa", "4i", 0, 0, 0.3359], ["O", "4h", 0, 0.2441, 0.5], ["O", "8l", 0, 0.2535, 0.169]]}}, "values": {"formation_energy_eV_per_atom": -3.972, "energy_above_hull_meV_per_atom": 0, "cohesive_energy_eV_per_atom": 7.74, "band_gap_eV": 0.0, "states_at_fermi_level_per_eV_per_atom": 0.34, "unenhanced_sommerfeld_coefficient_mJ_per_K2_per_mol_of_atoms": 0.8, "density_g_per_cm3": 9.07, "volume_Å3_per_atom": 13.16, "magnetic_order": "ferromagnetic", "kind_of_order_is_decided_in_this_method": true, "net_moment_μB_per_formula_unit": 1.0, "formation_energy_with_spin_orbit_eV_per_atom": -3.99, "band_gap_with_spin_orbit_eV": 0.0, "states_at_fermi_level_with_spin_orbit_per_eV_per_atom": 0.63, "dimensions_of_bonding": 3, "is_polar": false, "nearest_neighbours_Å": {"Pa–O": 2.29, "Y–O": 2.37}, "neighbours": {"Y": "8 O at 2.37 Å [YO₈ cube]", "Pa": "8 O (2 at 2.29, 2 at 2.33 and 4 at 2.34 Å) [PaO₈ cube]", "O1": "2 Pa at 2.29 Å and 2 Y at 2.37 Å", "O2": "3 Pa (1 at 2.33 and 2 at 2.34 Å) and 1 Y at 2.37 Å"}, "shortest_distances_of_other_pairs_Å": {"Pa–Pa": 3.75, "Y–Pa": 3.81, "Y–Y": 3.85}, "lowest_mixture_of_other_formulas": [{"formula": "YPa3O8", "space_group": "Pm-3m", "share_of_atoms": 0.667, "formation_energy_eV_per_atom": -3.942, "structure_is_by_analogy": true}, {"formula": "YPaO4", "space_group": "I4_1/amd", "share_of_atoms": 0.333, "formation_energy_eV_per_atom": -4.019, "structure_is_from": "the Materials Project"}], "energy_above_that_mixture_meV_per_atom": -4}, "notes_on_the_results": {"notes": ["Through its 8 O, Y shares edges with 2 Y and 10 Pa. Through its 8 O, Pa shares edges with 5 Y and 7 Pa.", "The relaxed crystal is itself among the listed phases, one built by analogy with a form of YU₂O₆.", "r²SCAN puts the filled 5f levels of protactinium too high and the empty ones too low, which can close a gap, and then makes its magnetic order unreliable. Such salts are usually insulators, so the real crystal may well have a gap.", "Spin–orbit coupling's change in the states at the Fermi level is so large that it may come from a sharp peak in the density of states, and is then unreliable.", "Spin–orbit coupling takes its largest spin moment from 0.39 to 0.27 μB."]}, "run_times": {"relaxation_and_ground_state": ["The learned potential PET-MAD, first guess at the structure, which DFT may not use (9 atoms): 8 s on 4 vCPUs (Intel Xeon).", "r²SCAN single point, 9 runs: from 8 s (9 atoms, 160 k-points, light settings) to 33 s (18 atoms, 80 k-points, spin-polarised, light settings) on 4 vCPUs (Intel Xeon), summing to 2.5 min.", "r²SCAN single point, 5 runs (spin-polarised): from 9 s (18 atoms, 120 k-points, light settings) to 46 s (18 atoms, 480 k-points) on 16 vCPUs, summing to 1.7 min.", "r²SCAN relaxation (9 atoms, 320 k-points, spin-polarised, 5 steps): 12 s on 16 vCPUs (Intel Xeon).", "r²SCAN single point, 3 runs (18 atoms, spin-polarised, light settings): from 62 s (120 k-points) to 85 s (96 k-points) on 16 vCPUs (Intel Xeon), summing to 3.7 min.", "r²SCAN single point with band energies, 3 runs (9 atoms, 960 k-points, spin-polarised): from 14 s (bands at 31 k-points) to 22 s (bands at 307 k-points) on 16 vCPUs (Intel Xeon), summing to 54 s.", "r²SCAN single point with density of states (9 atoms, 243 k-points, 1,944-point k-mesh for the density of states, spin-polarised): 12 s on 16 vCPUs (Intel Xeon).", "r²SCAN+SOC single point with density of states (9 atoms, 243 k-points, 1,944-point k-mesh for the density of states): 49 s on 16 vCPUs (Intel Xeon).", "Together these used 2.2 vCPU-hours."]}}